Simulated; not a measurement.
{"material": "amorphous SiO₂/largely crystalline HfO₂ with an oxide layer of 75% Ba and 25% W", "family": "dipole layers between amorphous silica and largely crystalline hafnia", "design": {"dopant": "W", "codopant": "Ba", "share": 75}, "added_cations_1e14_per_cm2": {"Ba": 5.44, "W": 1.81}, "method": "Learned potentials made this structure. NEP89 quenched the two films, and PET-MAD relaxed them, and then, with every mass set to 25 u, melted the middle of the stack at 5000 K, held it at 3200 K for 4.5 ps, cooled it to 1400 K in 9 ps and then to 100 K, and relaxed it. r²SCAN at 500 eV (PAW, Γ point, dipole correction) then relaxed it for up to 12 steps, towards 0.12 eV/Å. Atoms tagged 0 stayed where the potentials put them, and those tagged 2 moved as one body. The undoped stacks' and crystalline oxides' values were calculated beforehand in the DFT code, with the same PAW files. A threshold shift is the vacuum step of a blank, which is the same stack with a layer of HfO₂, less this stack's.", "check_against_measurements": "This method missed its check: for six elements, differences between mean shifts were 0.32 V off, where 0.25 was allowed and predicting no change gives 0.44. That supports a large change's direction, and not its size. The other quantities are unchecked. No measured shift was compared for Ba. No measured shift was compared for W.", "limits": "There is no silicon channel, gate metal or fixed charge, and the layer was put at the interface by hand. The potentials have no explicit long-range electrostatics. PET-MAD's energies favour large dipoles more than r²SCAN's do, so it probably exaggerates differences between layers. The slab's free faces can set its gap. The melt's height is fixed by an assumed volume for each oxide, which the added thickness mostly repeats.", "note": "This is one small glass. Its step scatters from glass to glass by 0.6 to 1.2 V, depending on the layer, so only the mean of many is a prediction. A state's shares are as the DFT code divides it among the atoms, and another division would give other shares.", "zero_of_the_shifts": "The blank only adds HfO₂ to HfO₂, which should shift nothing, yet its vacuum step lies 0.26 ± 0.05 V from that of the stack with no layer, for an unknown cause. So the zero of these shifts is unsure by about that much, and those from the blank were mostly more negative than the measured ones.", "threshold_shift_of_all_cells_V": {"mean": -1.109, "standard_error": 0.077, "cells": 126, "mean_from_the_stack_with_no_layer": -0.844}, "r2SCAN": {"vacuum_step_hafnia_less_silica_eV": 0.883, "slab_gap_eV": 2.875, "highest_filled_state_shares": {"Si": 0.0, "O": 0.95, "Hf": 0.04, "W": 0.0, "Ba": 0.0}, "lowest_empty_state_shares": {"Si": 0.01, "O": 0.43, "Hf": 0.02, "W": 0.51, "Ba": 0.03}, "threshold_shift_V": -2.123, "largest_force_left_eV_per_angstrom": 1.019, "dopants": {"Ba": {"effective_coordination_number": 5.8, "oxygen_bond_angstrom": 2.71, "share_of_its_oxygens_on_Si": 0.42, "share_of_its_oxygens_on_Hf": 0.55}, "W": {"effective_coordination_number": 4.18, "oxygen_bond_angstrom": 1.811, "share_of_its_oxygens_on_Si": 0.4, "share_of_its_oxygens_on_Hf": 0.3}}, "Si_O_Si_bridges": 43, "oxygens_on_one_Si": 10, "O_O_bonds": 0}, "structure_from_the_learned_potentials": {"cell_angstrom": [10.5, 10.5, 30.0], "elements": "Si Si O O O O Si Si O Si Si Si O O Si O O O O O Si Si Si O Si Si O O Si Si O Si O O O O O Si Si O O O O O O O O O O O Si O Si O O O Si O O O Si O O O O O O O O Si Si O O O O O Hf Hf Hf O O O Hf O O O O O Hf O Hf O Hf O O O O Hf O O Hf O Hf Hf Hf O O Hf Hf O Hf O O O O O Hf O O O O O Hf Hf Hf O Hf O Hf O O O O O O Hf O O O O O Hf O Hf W O Ba Ba O O Ba O Ba O O O O O O W Ba Ba O O", "tags": "11101110100010000010101010011111000100001110011001001010010111100110010111211111121212222121212112221222111211222212111221212112221111222222112111111111111111111111", "positions_angstrom": [[4.516, 9.934, 15.005], [8.558, 0.65, 9.178], [1.877, 5.675, 9.525], [2.651, 1.291, 7.234], [4.692, 0.417, 16.246], [6.934, 1.819, 16.305], [6.396, 7.702, 13.955], [8.625, 1.405, 6.124], [6.606, 5.797, 11.004], [2.862, 2.906, 7.164], [1.826, 6.92, 8.517], [10.411, 3.842, 6.074], [5.858, 6.376, 14.818], [6.499, 3.457, 7.397], [7.624, 4.631, 7.441], [4.256, 3.054, 6.242], [7.015, 5.874, 6.618], [8.949, 10.359, 5.702], [4.567, 7.627, 10.109], [7.37, 8.236, 5.576], [3.034, 0.013, 12.501], [3.783, 0.12, 7.271], [1.951, 4.101, 9.693], [3.461, 9.398, 6.24], [5.915, 7.313, 10.987], [7.291, 8.768, 8.782], [8.755, 1.414, 7.767], [8.621, 3.336, 14.727], [9.782, 2.994, 10.743], [8.21, 5.518, 10.484], [2.812, 1.463, 11.791], [2.5, 3.795, 15.234], [2.096, 7.242, 5.371], [6.136, 8.044, 7.892], [7.091, 1.838, 5.638], [9.305, 6.596, 10.719], [9.135, 4.276, 6.987], [0.604, 6.722, 5.858], [6.324, 7.329, 6.428], [3.176, 3.6, 8.622], [1.704, 10.066, 13.244], [4.257, 0.164, 13.557], [8.576, 1.975, 10.238], [7.843, 4.937, 9.005], [9.776, 2.42, 5.492], [7.141, 8.166, 10.287], [1.942, 8.216, 9.515], [1.421, 3.504, 6.657], [3.222, 7.095, 7.694], [5.772, 3.961, 15.942], [3.409, 7.758, 6.216], [8.639, 8.682, 7.823], [5.185, 4.929, 14.736], [4.869, 7.239, 5.707], [3.412, 9.544, 11.285], [10.0, 7.893, 5.593], [8.78, 8.806, 6.174], [0.26, 2.506, 11.976], [7.026, 10.352, 9.03], [2.438, 3.85, 11.228], [1.878, 2.703, 12.261], [5.898, 4.004, 13.558], [3.586, 4.966, 14.739], [5.224, 0.85, 7.047], [3.758, 9.966, 8.732], [0.42, 3.443, 9.611], [8.755, 4.159, 11.319], [0.204, 5.249, 5.238], [0.657, 6.54, 7.475], [3.443, 8.821, 9.859], [5.748, 2.313, 6.525], [9.63, 10.192, 9.772], [9.075, 5.972, 16.587], [3.105, 9.108, 15.324], [7.908, 2.522, 24.757], [5.584, 7.711, 12.508], [7.535, 2.415, 19.567], [2.357, 5.966, 19.575], [9.88, 7.308, 17.687], [6.305, 9.644, 21.106], [5.876, 3.451, 18.744], [2.658, 6.027, 24.751], [10.022, 4.248, 20.507], [10.35, 2.525, 24.7], [3.833, 9.531, 20.458], [7.91, 6.021, 24.752], [2.651, 9.526, 24.755], [10.304, 7.778, 22.743], [9.054, 7.774, 24.33], [3.611, 5.967, 21.095], [6.468, 9.522, 23.23], [8.994, 2.483, 21.0], [9.055, 0.771, 24.332], [6.151, 5.877, 20.916], [7.581, 4.269, 22.94], [1.03, 7.565, 19.043], [0.95, 9.594, 21.083], [3.802, 0.773, 24.33], [5.054, 0.772, 22.745], [7.583, 0.77, 22.944], [4.884, 4.255, 20.652], [5.054, 7.771, 22.743], [3.802, 7.775, 24.327], [3.804, 4.274, 24.332], [4.839, 0.71, 20.617], [3.727, 1.391, 18.731], [7.946, 7.658, 13.698], [1.218, 6.027, 23.224], [10.332, 7.863, 20.692], [6.242, 2.553, 21.134], [6.468, 6.021, 23.229], [7.582, 7.773, 22.942], [5.054, 4.272, 22.747], [10.305, 0.773, 22.744], [3.729, 7.238, 18.898], [10.351, 6.026, 24.697], [4.932, 2.149, 17.315], [0.409, 7.978, 13.861], [6.192, 0.768, 18.99], [2.332, 7.777, 22.936], [2.333, 0.776, 22.938], [6.24, 8.068, 19.054], [6.467, 2.519, 23.23], [10.2, 0.75, 20.544], [1.215, 9.527, 23.225], [0.948, 2.6, 21.111], [7.494, 9.605, 19.23], [10.346, 9.527, 24.699], [1.219, 2.525, 23.227], [2.657, 2.526, 24.756], [8.761, 0.906, 18.977], [0.947, 4.246, 19.09], [0.83, 5.974, 21.118], [3.292, 2.859, 16.31], [5.093, 9.522, 24.698], [9.055, 4.27, 24.327], [5.099, 2.522, 24.704], [5.1, 6.026, 24.703], [7.903, 9.522, 24.762], [2.333, 4.275, 22.94], [9.204, 6.583, 19.562], [2.28, 2.637, 19.564], [10.305, 4.271, 22.742], [4.911, 7.74, 20.52], [6.983, 2.734, 14.754], [1.106, 4.335, 15.738], [9.77, 5.688, 14.215], [10.13, 2.505, 16.955], [9.006, 9.416, 20.555], [3.681, 2.475, 21.01], [6.893, 5.838, 18.0], [0.898, 8.063, 16.434], [6.042, 2.853, 11.244], [0.331, 0.026, 15.496], [8.601, 8.747, 17.761], [2.182, 3.009, 13.792], [6.872, 1.587, 13.419], [8.684, 3.933, 18.948], [0.968, 1.161, 18.971], [1.218, 9.116, 14.962], [2.619, 9.518, 18.199], [9.611, 8.834, 11.795], [3.466, 4.303, 19.108], [5.769, 8.933, 14.825]]}, "structure_after_r2SCAN": {"cell_angstrom": [10.5, 10.5, 30.0], "elements": "Si Si O O O O Si Si O Si Si Si O O Si O O O O O Si Si Si O Si Si O O Si Si O Si O O O O O Si Si O O O O O O O O O O O Si O Si O O O Si O O O Si O O O O O O O O Si Si O O O O O Hf Hf Hf O O O Hf O O O O O Hf O Hf O Hf O O O O Hf O O Hf O Hf Hf Hf O O Hf Hf O Hf O O O O O Hf O O O O O Hf Hf Hf O Hf O Hf O O O O O O Hf O O O O O Hf O Hf W O Ba Ba O O Ba O Ba O O O O O O W Ba Ba O O", "tags": "11101110100010000010101010011111000100001110011001001010010111100110010111211111121212222121212112221222111211222212111221212112221111222222112111111111111111111111", "positions_angstrom": [[4.259, 9.766, 14.998], [8.542, 0.657, 9.191], [1.886, 5.666, 9.517], [2.651, 1.291, 7.234], [4.352, 0.2, 16.279], [6.609, 1.572, 16.012], [6.249, 7.632, 13.942], [8.625, 1.405, 6.124], [6.572, 5.783, 10.966], [2.862, 2.906, 7.164], [1.826, 6.92, 8.517], [10.411, 3.842, 6.074], [5.736, 6.256, 14.713], [6.499, 3.457, 7.397], [7.624, 4.631, 7.441], [4.256, 3.054, 6.242], [7.015, 5.874, 6.618], [8.949, 10.359, 5.702], [4.537, 7.553, 10.042], [7.37, 8.236, 5.576], [2.926, -0.111, 12.446], [3.783, 0.12, 7.271], [1.93, 4.088, 9.686], [3.461, 9.398, 6.24], [5.869, 7.288, 10.957], [7.291, 8.768, 8.782], [8.755, 1.414, 7.767], [8.394, 3.174, 14.584], [9.745, 3.014, 10.703], [8.188, 5.546, 10.48], [2.661, 1.316, 11.691], [2.365, 3.712, 15.13], [2.096, 7.242, 5.371], [6.136, 8.044, 7.892], [7.091, 1.838, 5.638], [9.209, 6.678, 10.725], [9.135, 4.276, 6.987], [0.604, 6.722, 5.858], [6.324, 7.329, 6.428], [3.176, 3.6, 8.622], [1.586, 9.799, 13.024], [4.043, 0.092, 13.597], [8.536, 2.015, 10.188], [7.843, 4.937, 9.005], [9.776, 2.42, 5.492], [7.073, 8.19, 10.284], [1.941, 8.224, 9.488], [1.421, 3.504, 6.657], [3.222, 7.095, 7.694], [5.642, 3.832, 15.777], [3.409, 7.758, 6.216], [8.639, 8.682, 7.823], [5.04, 4.819, 14.61], [4.869, 7.239, 5.707], [3.535, 9.502, 11.259], [10.0, 7.893, 5.593], [8.78, 8.806, 6.174], [0.199, 2.483, 11.921], [7.026, 10.352, 9.03], [2.433, 3.759, 11.191], [1.823, 2.602, 12.197], [5.702, 3.92, 13.386], [3.444, 4.89, 14.653], [5.224, 0.85, 7.047], [3.758, 9.966, 8.732], [0.392, 3.463, 9.571], [8.76, 4.194, 11.293], [0.204, 5.249, 5.238], [0.657, 6.54, 7.475], [3.454, 8.79, 9.84], [5.748, 2.313, 6.525], [9.595, 10.197, 9.807], [8.877, 5.68, 16.539], [2.873, 8.882, 15.208], [7.644, 2.492, 24.603], [5.502, 7.665, 12.466], [7.279, 2.362, 19.45], [2.112, 5.938, 19.436], [9.632, 7.109, 17.578], [6.052, 9.625, 20.928], [5.607, 3.369, 18.574], [2.394, 5.997, 24.597], [9.732, 4.286, 20.362], [10.086, 2.495, 24.546], [3.566, 9.495, 20.311], [7.646, 5.991, 24.598], [2.388, 9.496, 24.601], [10.04, 7.748, 22.59], [8.791, 7.744, 24.176], [3.36, 5.952, 20.948], [6.204, 9.492, 23.076], [8.737, 2.464, 20.854], [8.792, 0.741, 24.178], [5.891, 5.826, 20.735], [7.317, 4.239, 22.787], [0.746, 7.519, 18.86], [0.685, 9.557, 20.9], [3.538, 0.743, 24.176], [4.79, 0.742, 22.592], [7.319, 0.74, 22.79], [4.616, 4.214, 20.517], [4.791, 7.741, 22.589], [3.538, 7.745, 24.173], [3.54, 4.244, 24.178], [4.569, 0.671, 20.474], [3.454, 1.331, 18.626], [7.808, 7.639, 13.738], [0.954, 5.997, 23.07], [10.076, 7.841, 20.553], [5.966, 2.508, 20.984], [6.204, 5.991, 23.075], [7.318, 7.743, 22.788], [4.79, 4.242, 22.593], [10.042, 0.743, 22.59], [3.454, 7.22, 18.745], [10.087, 5.996, 24.543], [4.721, 2.002, 17.241], [0.494, 7.531, 13.472], [5.926, 0.721, 18.802], [2.068, 7.747, 22.782], [2.069, 0.746, 22.785], [5.973, 8.016, 18.904], [6.203, 2.489, 23.076], [9.94, 0.731, 20.39], [0.952, 9.497, 23.071], [0.685, 2.565, 20.957], [7.234, 9.542, 19.076], [10.082, 9.497, 24.546], [0.955, 2.495, 23.073], [2.393, 2.496, 24.602], [8.49, 0.846, 18.85], [0.655, 4.226, 18.933], [0.607, 5.959, 20.972], [3.107, 2.79, 16.235], [4.829, 9.492, 24.544], [8.791, 4.24, 24.174], [4.835, 2.492, 24.55], [4.837, 5.996, 24.549], [7.64, 9.492, 24.609], [2.069, 4.245, 22.787], [8.994, 6.4, 19.492], [2.012, 2.606, 19.434], [10.041, 4.241, 22.588], [4.64, 7.71, 20.37], [6.752, 2.577, 14.541], [0.943, 4.274, 15.515], [9.52, 5.567, 14.12], [9.846, 2.796, 16.908], [8.732, 9.345, 20.401], [3.411, 2.446, 20.87], [6.594, 5.772, 17.883], [0.594, 7.726, 16.164], [5.896, 2.884, 11.058], [-0.116, -0.548, 14.889], [8.364, 8.549, 17.664], [2.164, 2.846, 13.722], [6.681, 1.528, 13.11], [8.369, 3.905, 18.828], [0.688, 1.154, 18.81], [1.038, 8.7, 14.683], [2.318, 9.489, 18.062], [9.406, 8.957, 11.965], [3.193, 4.274, 18.978], [5.557, 8.816, 14.812]]}, "run_times": ["melt and quench of 2 cells with the learned potential PET-MAD, 64 runs (164 atoms): 1,806 to 5,911 s each on 4 vCPUs (AMD EPYC, Intel Xeon).", "r²SCAN relaxation, 127 runs (164 atoms): 127 to 850 s each on 16 vCPUs (AMD EPYC, Intel Xeon).", "HSE06 single point, 4 runs (164 atoms): 457 to 719 s each on 16 vCPUs (AMD EPYC)."]}